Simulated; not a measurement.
{"formula": "BaNi2Cu3", "space_group": "Cmcm", "property": "Bader charges", "method": {"name": "r²SCAN, with Bader's analysis of the density", "program": "our DFT code", "known_error": "In our tests on over 100 crystals, our DFT code's and VASP's mean charges of an element differed by 0.01 e in the median, and by about 0.3 e at most, in perchlorates, where our DFT code's match a calculation with all the electrons."}, "notes": ["Sites are numbered by element in the order of the structure's list, and are given only where an element's atoms differ by 0.05 e or more.", "A Bader charge is not an oxidation state: in a salt it's usually smaller, and in an alloy it also counts how the atoms share the space.", "Our own script averages the atoms' charges, and gives any maximum of the density on a bond between two like atoms of a non-metal or metalloid to those atoms.", "Electrons between the atoms, as in an electride, count as an atom's unless the density has a maximum there."], "structure": {"cell": {"a": 10.158, "b": 7.944, "c": 4.898}, "sites": [["Ba", "4c", 0, 0.17, 0.25], ["Ni", "8e", 0.2998, 0, 0], ["Cu", "4c", 0, 0.5706, 0.25], ["Cu", "8g", 0.2059, 0.7633, 0.25]], "relaxed_in": "r²SCAN", "starting_structure": "a calculated one from the Alexandria database"}, "values": {"mean_charges_e": {"Ba": 1.2, "Ni": -0.27, "Cu": -0.22}, "charges_of_unlike_sites_e": {"Cu1": -0.16, "Cu2": -0.25}, "mean_basin_volumes_Å3": {"Ba": 24.9, "Ni": 14.2, "Cu": 15.1}}, "ground_state": {"method": "r²SCAN", "program": "our DFT code", "energy_above_hull_meV_per_atom": 34, "magnetic_order": "none"}, "run_times": {"this_property": ["Our DFT code, r²SCAN single point with Bader charges (12 atoms, 480 k-points): 16 s on 16 vCPUs (AMD EPYC)."]}}